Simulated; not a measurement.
{"formula": "NbSe2IBr", "space_group": "P-1", "property": "band gap", "method": {"name": "HSE06, without phonons or spin–orbit coupling, but for the values that name the coupling", "program": "dft", "known_error": "We have no test on such crystals, and in our tests on other compounds of early transition metals HSE06 was usually wider than the measured gap, mostly an edge of absorption, by 0.4 to 1.0 eV."}, "notes": ["HSE06's band edges were sought on its k-mesh, at points where the ground state's bands lie at or near their edges, and where its own levels pointed to a narrower gap. So a place that symmetry doesn't fix is usually taken from those bands, and is only rough.", "The change that spin–orbit coupling makes to the gap is from HSE06 made self-consistent with it.", "Coordinates of k are in the reciprocal axes of the conventional cell."], "structure": {"cell": {"a": 6.782, "b": 6.975, "c": 7.712, "alpha": 112.53, "beta": 92.79, "gamma": 119.45}, "sites": [["Nb", "2i", 0.1291, 0.3825, -0.0009], ["Se", "2i", 0.0989, 0.6751, 0.3221], ["Se", "2i", 0.2388, 0.7099, 0.8715], ["I", "2i", 0.201, 0.1683, 0.247], ["Br", "2i", 0.4023, 0.2623, 0.7789]], "relaxed_in": "r²SCAN+rVV10", "starting_structure": "a calculated one, made by putting other elements into a structure from the Materials Project or the Crystallography Open Database and relaxing it with the learned potential PET-OMat"}, "values": {"band_gap_eV": 1.79, "gap_type": "indirect", "valence_top_at": "near k = (0.32, −0.4, 0.51)", "conduction_bottom_at": "near k = (0.48, −0.53, 0.37)", "least_direct_gap_eV": 1.82, "least_direct_gap_at": "zone-boundary point k = (0.5, −0.5, 0.5)", "band_gap_with_spin_orbit_eV": 1.77, "least_direct_gap_with_spin_orbit_eV": 1.8}, "ground_state": {"method": "r²SCAN+rVV10", "program": "dft", "energy_above_hull_meV_per_atom": 1, "band_gap_eV": 1.14, "band_gap_with_spin_orbit_eV": 1.13, "magnetic_order": "none"}, "notes_on_the_results": {"notes": ["At their nearest, the two edges' k-points lie 0.21 Å⁻¹ apart."]}, "run_times": {"this_property": ["HSE06 single point with band energies, 2 runs (10 atoms): 20 s (18 k-points, bands at 3 k-points) and 44 s (60 k-points, bands at 9 k-points) on 16 vCPUs (Intel Xeon).", "HSE06+SOC single point with band energies (10 atoms, 18 k-points, bands at 3 k-points): 88 s on 16 vCPUs (AMD EPYC).", "Together these used 41 vCPU-minutes."]}}